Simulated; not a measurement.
{"formula": "Nb2RuPd", "space_group": "P4/mmm", "property": "optical response and colour of a metal", "method": {"name": "r²SCAN", "program": "dft", "known_error": "In our tests on 21 metals, its reflectance near 633 nm missed the measured one by 4 percentage points in the median, but by 19 to 28 in copper, TiN and AuAl₂, and in an earlier test by 38 in VN."}, "notes": ["The spectrum is that of independent particles, without local fields or spin–orbit coupling. The free electrons' damping isn't calculated, but taken as 0.1 eV. The transitions between bands are smeared by 0.1 eV, and their lifetimes, which would smooth peaks and dips, are left out.", "A reflectance is a flat surface's at normal incidence, and the colour is that of its mirror reflection in daylight. They and ε are means over polarisations. The film is free-standing and has that mean ε, and the sunlight is AM1.5G. The sphere is far smaller than the wavelength, and a value for a range is a mean over photon energy.", "The lowest plasmon is taken as the first energy at which ε₁ rises through zero with an ε₂ under 2, or under 5 if that zero is sharp. The strongest peak of energy loss can lie far higher. Over 8 eV ε₁ often grazes zero, so the plasmon can be many eV wide, and another zero could have counted. Its energy hasn't been tested against measurement."], "values": {"unscreened_plasma_energy_of_free_electrons_eV": 5.5, "least_unscreened_plasma_energy_over_polarisations_eV": 3.83, "polarisation_of_plasmon_and_onset": "across c", "lowest_plasmon_eV": 12.08, "interband_onset_eV": null, "reflectance_percent": {"450 nm": 60, "550 nm": 65, "633 nm": 64, "650 nm": 64}, "permittivity_at_633_nm": {"ε1": -2.6, "ε2": 37}, "interband_ε2": {"0.5 eV": 65, "0.75 eV": 64, "1 eV": 54, "1.25 eV": 42, "1.5 eV": 39, "2 eV": 36, "3 eV": 18, "5 eV": 13}, "plasmonic_quality_−ε1/ε2_at_633_nm": 0.07, "colour_CIELAB": {"L*": 84, "a*": -2, "b*": 4, "C*": 4}, "sunlight_absorbed_by_an_opaque_piece_percent": 34, "daylight_through_a_10_nm_film_percent": 13, "width_of_hyperbolic_range_eV": 0.0, "absorption_of_a_small_sphere_in_water_um2_per_um3": {"400 to 700 nm": 11, "700 to 1350 nm": 3.2}, "mean_interband_ε2_from_800_to_2500_nm": 52}, "structure": {"cell": {"a": 2.887, "c": 7.687}, "sites": [["Nb", "2g", 0, 0, 0.234], ["Ru", "1c", 0.5, 0.5, 0], ["Pd", "1d", 0.5, 0.5, 0.5]], "relaxed_in": "r²SCAN", "starting_structure": "a calculated one from the Alexandria database"}, "ground_state": {"method": "r²SCAN", "program": "dft", "energy_above_hull_meV_per_atom": 85, "magnetic_order": "none"}, "notes_on_the_results": {"notes": ["The free electrons' plasma energy is 5.50 eV (6.2 across c and 3.8 along c). The plasmon is given for light polarised across c, where the crystal conducts best. That polarisation's ε₁ first rises through zero at 9.99 eV, but with an ε₂ of 2.2 that is too damped to count as a plasmon. With such a loss a zero counts only if its width is under a fifth of its energy, and this one's width is more than that energy. The lowest zero that is sharp, or has little loss, is the plasmon at 12.08 eV.", "For light polarised across c, the ε₂ of the transitions between bands is already over 1 at 0.3 eV, the lowest energy that is looked at, so no onset is given. A clear window, in which it stays under 1 just above the plasmon, is looked for only where the plasmon lies under 5 eV.", "The absorption of a small sphere of it in water has no strong, clear peak between 0.5 and 5 eV, but rises to 39 μm² per μm³ by 5 eV. The sphere's plasmon needs ε₁ near −3.5 and a small ε₂.", "From 0.47 eV to 1.95 eV, ε₁ is negative for one polarisation and positive for another, and that is the widest of several such stretches. But to count as hyperbolic it has to be larger in size than ε₂ in both, and no such range is 0.05 eV wide. Within that stretch it comes nearest at 0.72 eV, where ε is −37 + 80i across c and 24 + 55i along c."]}, "run_times": {"this_property": ["r²SCAN single point with independent-particle optics (4 atoms, 968 k-points, 484-point k-mesh for the optics, 72 bands, k·p interpolation between the k-points): 41 s on 4 vCPUs (AMD EPYC)."]}}